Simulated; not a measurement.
{"material": "amorphous Y₀.₇Al₀.₃O₁.₀₉N₀.₂₇ on GaSb", "family": "amorphous insulators on silicon, germanium and other cubic channels", "design": {"channel": "GaSb", "host": "Y", "guest": "Al", "share": 0.3, "nitrogen": 0.2}, "what": "one cell of amorphous Y₀.₇Al₀.₃O₁.₀₉N₀.₂₇", "formula": "Al13Y31N12O48", "method": "Quenched from the melt with the learned potential PET-MAD, which also gave the vibrations, and relaxed with its cell in r²SCAN (our DFT code). The gap with vibrations is from one snapshot, so its difference from the gap at rest is noisy. A gap is at Γ. It passes over one filled level for every 20 anions, and up to as many empty ones that are spread over fewer than ten atoms. The optical permittivity is from r²SCAN in VASP.", "check_against_measurements": {"summary": "This method failed its check, against internal photoemission from one group on 12 channels and photoemission from seven groups on silicon. Between channels, a change in the insulator's conduction edge over the channel's valence edge was 0.68 eV off (root mean square), where 0.5 was allowed and predicting no change gives 0.70. A change of insulator was 0.69 eV off for electrons, against 0.64, and 0.87 for holes, against 0.92. Without silica, both were about twice as far off as predicting no change. Against internal photoemission, the conduction edges of insulators other than silica lay 0.5 eV too low on silicon, on average, and 0.5 eV too high on germanium. Barriers for holes were 0.7 eV too high on average, and Al₂O₃'s and HfO₂'s on silicon 0.9 to 2.3 eV too high. Nine of the alloy channels weren't compared, SiGe among them. The channel's gap, which the barrier for electrons subtracts, is unchecked, as are the density, the permittivity and the bonds.", "properties": {}}, "caveats": ["By our own rule, a cell is partly crystallised if its cations' strongest Bragg peak is over half a perfect crystal's. Glassy ones have 0.15 to 0.4 of it, and some lie between.", "The hybrid's gaps of these glasses can miss those of real films by about 2 eV either way. Silica's is 9.9 eV against a measured 8.9 (Afanas'ev and Stesmans, 2000)."], "quench_ps": 13.8, "partly_crystallised": false, "density_g_cm3": 4.567, "optical_permittivity_zz": 3.984, "gap_ev": {"r2scan": 3.11, "hse06": 3.889, "dielectric_dependent_pbe0": 4.619, "dielectric_dependent_pbe0_with_vibrations": 4.486}, "cations": {"Al": {"anions_around": 4.0, "median_bond_angstrom": 1.81}, "Y": {"anions_around": 6.226, "median_bond_angstrom": 2.315}}, "largest_force_left_ev_angstrom": 0.037, "structure_from_learned_potential": {"lattice_angstrom": [[11.402, 0.0, 0.0], [0.0, 11.402, 0.0], [0.0, 0.0, 11.402]], "sites_fractional": [["O", 0.7985, 0.8223, 0.5932], ["O", 0.8802, 0.3773, 0.9478], ["O", 0.3502, 0.1294, 0.8211], ["Y", 0.2695, 0.0245, 0.9672], ["O", 0.7488, 0.5113, 0.5069], ["O", 0.5199, 0.4127, 0.3704], ["Y", 0.9145, 0.2517, 0.1181], ["Y", 0.8987, 0.5426, 0.8381], ["Y", 0.5532, 0.5923, 0.3147], ["O", 0.2547, 0.4759, 0.0378], ["Y", 0.3503, 0.315, 0.3981], ["O", 0.6874, 0.2388, 0.4216], ["N", 0.0791, 0.1772, 0.0139], ["Y", 0.741, 0.2522, 0.866], ["Y", 0.339, 0.0496, 0.2541], ["O", 0.4757, 0.0175, 0.5806], ["Al", 0.3519, 0.5044, 0.1549], ["Y", 0.6134, 0.3758, 0.5537], ["O", 0.2709, 0.4431, 0.2682], ["O", 0.3006, 0.6475, 0.6673], ["Al", 0.3738, 0.5618, 0.5541], ["Al", 0.8829, 0.4536, 0.5512], ["Y", 0.0729, 0.5318, 0.3376], ["O", 0.9959, 0.7322, 0.7447], ["N", 0.9378, 0.3209, 0.4713], ["N", 0.0016, 0.5606, 0.5335], ["Y", 0.2963, 0.7671, 0.3009], ["O", 0.9126, 0.1549, 0.8045], ["O", 0.8485, 0.6609, 0.9915], ["N", 0.8966, 0.1355, 0.2829], ["Al", 0.8323, 0.9461, 0.5026], ["O", 0.4051, 0.3831, 0.8238], ["O", 0.471, 0.1571, 0.3499], ["O", 0.4119, 0.6604, 0.4364], ["Y", 0.0173, 0.8013, 0.2427], ["O", 0.8801, 0.8755, 0.3673], ["Al", 0.8351, 0.2644, 0.3607], ["N", 0.5909, 0.1236, 0.9055], ["O", 0.6482, 0.5606, 0.1452], ["Al", 0.3327, 0.9748, 0.5336], ["N", 0.1414, 0.7109, 0.3889], ["O", 0.8024, 0.1217, 0.0214], ["O", 0.4101, 0.6463, 0.1801], ["Y", 0.8295, 0.6825, 0.4406], ["Y", 0.7542, 0.9968, 0.2653], ["Al", 0.8031, 0.8118, 0.0011], ["Al", 0.565, 0.1233, 0.4773], ["O", 0.2577, 0.7276, 0.8703], ["O", 0.6532, 0.7323, 0.3839], ["O", 0.62, 0.1081, 0.1679], ["Y", 0.0791, 0.7611, 0.9293], ["O", 0.9163, 0.3991, 0.7008], ["Y", 0.1024, 0.3914, 0.5933], ["Y", 0.1925, 0.2918, 0.1378], ["N", 0.6804, 0.0003, 0.4562], ["N", 0.0326, 0.4253, 0.1516], ["O", 0.7826, 0.3508, 0.2344], ["Y", 0.5795, 0.6309, 0.7584], ["O", 0.4692, 0.4079, 0.1133], ["O", 0.9372, 0.871, 0.0693], ["O", 0.1603, 0.9465, 0.28], ["O", 0.4993, 0.7934, 0.6963], ["Y", 0.0661, 0.0828, 0.3803], ["Al", 0.5702, 0.501, 0.0283], ["O", 0.1761, 0.4038, 0.7699], ["O", 0.2128, 0.1988, 0.303], ["O", 0.4032, 0.8944, 0.8776], ["Y", 0.2805, 0.5331, 0.8486], ["O", 0.4748, 0.242, 0.5617], ["Al", 0.8485, 0.7836, 0.7339], ["Y", 0.4801, 0.7949, 0.0357], ["O", 0.1101, 0.2141, 0.6825], ["Y", 0.0421, 0.2932, 0.8564], ["O", 0.2265, 0.0811, 0.5212], ["O", 0.7071, 0.2599, 0.6779], ["O", 0.3862, 0.9076, 0.4036], ["Y", 0.3275, 0.2768, 0.6914], ["Y", 0.5575, 0.8423, 0.5014], ["O", 0.341, 0.1664, 0.0849], ["N", 0.2838, 0.4259, 0.5395], ["Y", 0.8404, 0.5285, 0.142], ["O", 0.1267, 0.6839, 0.1159], ["Y", 0.9522, 0.0269, 0.9449], ["O", 0.2656, 0.8844, 0.6465], ["O", 0.1172, 0.9497, 0.8693], ["O", 0.5113, 0.5266, 0.6218], ["O", 0.8351, 0.8749, 0.8573], ["O", 0.0751, 0.5614, 0.9157], ["Y", 0.4606, 0.2616, 0.9561], ["Al", 0.66, 0.0477, 0.029], ["Y", 0.5049, 0.0149, 0.7752], ["Al", 0.3421, 0.7913, 0.7526], ["O", 0.3529, 0.9063, 0.1235], ["Al", 0.109, 0.5367, 0.0659], ["Y", 0.1226, 0.7052, 0.581], ["O", 0.763, 0.6532, 0.756], ["N", 0.6652, 0.8828, 0.0547], ["O", 0.6269, 0.3861, 0.9462], ["Y", 0.1132, 0.0271, 0.6769], ["Y", 0.8788, 0.1957, 0.6201], ["O", 0.5064, 0.6138, 0.9377], ["Y", 0.5985, 0.2824, 0.2453], ["N", 0.9153, 0.6316, 0.2785], ["N", 0.9614, 0.0255, 0.5571]]}, "structure_after_r2scan": {"lattice_angstrom": [[11.28, -0.259, 0.107], [-0.259, 11.327, 0.393], [0.107, 0.393, 11.527]], "sites_fractional": [["O", 0.8039, 0.8218, 0.5993], ["O", 0.8813, 0.3785, 0.9716], ["O", 0.3562, 0.1697, 0.8156], ["Y", 0.293, 0.0254, 0.9487], ["O", 0.723, 0.517, 0.5858], ["O", 0.5374, 0.4036, 0.3687], ["Y", 0.9147, 0.2563, 0.1293], ["Y", 0.8755, 0.5491, 0.8566], ["Y", 0.5541, 0.587, 0.303], ["O", 0.2598, 0.4812, 0.0388], ["Y", 0.3329, 0.2737, 0.4109], ["O", 0.6776, 0.2155, 0.4226], ["N", 0.0696, 0.1893, 0.0233], ["Y", 0.7476, 0.2682, 0.8695], ["Y", 0.3439, 0.0386, 0.2366], ["O", 0.4915, 0.0031, 0.567], ["Al", 0.3739, 0.4924, 0.1396], ["Y", 0.6117, 0.3566, 0.5407], ["O", 0.3247, 0.391, 0.2498], ["O", 0.2491, 0.6036, 0.6422], ["Al", 0.3483, 0.5498, 0.5326], ["Al", 0.8631, 0.4566, 0.5879], ["Y", 0.0448, 0.5148, 0.3609], ["O", 0.9943, 0.7357, 0.7459], ["N", 0.8955, 0.3392, 0.489], ["N", 0.9802, 0.5699, 0.5512], ["Y", 0.2965, 0.7563, 0.2891], ["O", 0.9, 0.1613, 0.825], ["O", 0.8677, 0.6739, 0.0044], ["N", 0.9014, 0.1386, 0.3002], ["Al", 0.8359, 0.9435, 0.4977], ["O", 0.4294, 0.4288, 0.828], ["O", 0.4661, 0.1419, 0.3559], ["O", 0.4106, 0.6552, 0.4244], ["Y", 0.0192, 0.7871, 0.2407], ["O", 0.9091, 0.8779, 0.3758], ["Al", 0.8279, 0.2591, 0.3707], ["N", 0.5857, 0.1511, 0.921], ["O", 0.657, 0.5741, 0.1328], ["Al", 0.3419, 0.9771, 0.5204], ["N", 0.142, 0.6883, 0.3819], ["O", 0.8001, 0.1198, 0.0452], ["O", 0.4124, 0.639, 0.1726], ["Y", 0.8252, 0.6826, 0.4611], ["Y", 0.7743, 0.9867, 0.2452], ["Al", 0.802, 0.8173, 0.0088], ["Al", 0.5829, 0.083, 0.4464], ["O", 0.266, 0.7461, 0.8531], ["O", 0.6511, 0.7087, 0.3969], ["O", 0.6091, 0.0931, 0.1804], ["Y", 0.0773, 0.7659, 0.9151], ["O", 0.8996, 0.3965, 0.731], ["Y", 0.101, 0.4186, 0.6187], ["Y", 0.1933, 0.2882, 0.1434], ["N", 0.688, 0.9681, 0.4306], ["N", 0.0397, 0.4307, 0.1725], ["O", 0.7754, 0.346, 0.2404], ["Y", 0.5792, 0.5802, 0.7456], ["O", 0.4976, 0.4112, 0.0859], ["O", 0.9088, 0.889, 0.1037], ["O", 0.1687, 0.9284, 0.2695], ["O", 0.4791, 0.7439, 0.6815], ["Y", 0.0641, 0.0531, 0.3748], ["Al", 0.5925, 0.5247, 0.0068], ["O", 0.1906, 0.4005, 0.7848], ["O", 0.2102, 0.1724, 0.2948], ["O", 0.4293, 0.9275, 0.8398], ["Y", 0.2808, 0.5542, 0.8486], ["O", 0.4625, 0.2323, 0.5881], ["Al", 0.8486, 0.7926, 0.7435], ["Y", 0.4866, 0.7998, 0.0101], ["O", 0.0831, 0.2241, 0.6815], ["Y", 0.0376, 0.3039, 0.8667], ["O", 0.2372, 0.0858, 0.5114], ["O", 0.6898, 0.2221, 0.6876], ["O", 0.3829, 0.9001, 0.397], ["Y", 0.3473, 0.332, 0.6906], ["Y", 0.5413, 0.8129, 0.498], ["O", 0.3369, 0.1673, 0.076], ["N", 0.2582, 0.4101, 0.5132], ["Y", 0.8439, 0.5298, 0.1526], ["O", 0.1245, 0.6941, 0.1026], ["Y", 0.9563, 0.0353, 0.9612], ["O", 0.2702, 0.8852, 0.6368], ["O", 0.1244, 0.9656, 0.871], ["O", 0.474, 0.4875, 0.6053], ["O", 0.8627, 0.879, 0.8681], ["O", 0.0757, 0.5608, 0.9195], ["Y", 0.4505, 0.2774, 0.9536], ["Al", 0.6494, 0.0546, 0.0367], ["Y", 0.5231, 0.0996, 0.7381], ["Al", 0.3642, 0.8211, 0.7477], ["O", 0.361, 0.9089, 0.0989], ["Al", 0.1149, 0.5421, 0.0706], ["Y", 0.1147, 0.7163, 0.5742], ["O", 0.7495, 0.6725, 0.7838], ["N", 0.6611, 0.8873, 0.0463], ["O", 0.6713, 0.4568, 0.8965], ["Y", 0.1248, 0.0414, 0.6722], ["Y", 0.8851, 0.1883, 0.6347], ["O", 0.5061, 0.6287, 0.929], ["Y", 0.5884, 0.2759, 0.2427], ["N", 0.8995, 0.6242, 0.2967], ["N", 0.9641, 0.0261, 0.5631]]}, "run_times": ["r²SCAN and HSE06 on the channel's crystal in our DFT code (8 atoms): 64 s on 16 vCPUs (AMD EPYC).", "melt, quench and vibrations of the glass with PET-MAD, 6 runs (104 atoms): 1,314 to 2,002 s each on 4 vCPUs (AMD EPYC, Intel Xeon).", "r²SCAN relaxation of the glass in our DFT code, 6 runs (104 atoms): 103 to 409 s each on 16 vCPUs (AMD EPYC, Intel Xeon).", "levels of the glass in our DFT code, once with HSE06 and twice with dielectric-dependent PBE0, 6 runs (104 atoms): 169 to 601 s each on 16 vCPUs (AMD EPYC, Intel Xeon).", "melt and quench of the insulator on the channel with PET-MAD, 10 runs (262 atoms): 1,198 to 1,635 s each on 16 vCPUs (AMD EPYC).", "r²SCAN relaxation of the stack in our DFT code, 10 runs (262 atoms): 307 to 799 s each on 16 vCPUs (AMD EPYC, Intel Xeon)."]}